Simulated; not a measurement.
{"formula": "Zr5CuPb3", "space_group": "P6_3/mcm", "property": "orbital make-up of the electronic states", "method": {"name": "r²SCAN, with Löwdin's projections of the states", "program": "our DFT code", "known_error": "In our tests on 61 crystals, our DFT code and VASP agreed within 0.05 eV on a centre and 1 point on a share nine times in ten, but another choice of orbitals often changes a share by 10 to 60% of itself, and typically moves a centre by 0.1 eV, or by 0.3 for an early metal's d and 0.7 for a metal's p."}, "notes": ["Our DFT code projects the states on free atoms' orbitals, made orthogonal by Löwdin's method, and our own script averages over energy, so counts and shares are approximate.", "A shell's centre is the mean energy of the middle 80% of its filled states, over all its element's atoms, and its marks are the means around their 10% and 90% points. Its count includes its share of the bonds, so a formally empty shell has one too.", "Energies are from the Fermi level, and states are counted down to −12 eV, or −17 for Zr 4d, Pb 6s and Pb 6p. A shell may have gaps between its marks, so its centre is a mean and needn't be a level. Weight in a distant band can pull a mark far out, and the centre too.", "Densities of states are of both spins, and are converged to about 5%, except beside narrow peaks and in dips. Those at the Fermi level are averaged over about 0.1 eV, so beside a steep edge they take in its tail.", "The rest of the states lies in shells that aren't named, such as most elements' outer s, or in no orbital, as between the atoms. Most metals' empty p shells aren't projected on, so their neighbours' counts and shares take in part of that weight.", "These states are calculated without spin–orbit coupling, which would split Pb 6p."], "values": {"filled_shells": {"Zr 4d": {"electrons_per_atom": 3.1, "centre_eV": -1.58, "lower_mark_eV": -4.8, "upper_mark_eV": -0.2}, "Cu 3d": {"electrons_per_atom": 9.6, "centre_eV": -3.35, "lower_mark_eV": -3.8, "upper_mark_eV": -2.3}, "Pb 6s": {"electrons_per_atom": 1.4, "centre_eV": -9.15, "lower_mark_eV": -10.0, "upper_mark_eV": -6.7}, "Pb 6p": {"electrons_per_atom": 3.0, "centre_eV": -2.52, "lower_mark_eV": -4.4, "upper_mark_eV": -1.0}}, "states_at_the_fermi_level_per_eV_per_atom": 0.68, "mean_states_per_eV_per_atom_in_ranges_from_the_fermi_level": {"−1.5 to 0 eV": 0.86, "−0.3 to 0 eV": 0.83, "0 to 0.3 eV": 0.63, "0 to 1.5 eV": 0.51}, "shares_at_the_fermi_level_percent": {"Zr 4d": 86, "Pb 6p": 5, "Cu 3d": 2, "the rest": 7}, "states_at_the_fermi_level_per_eV_per_atom_of_its_element": {"Zr 4d": 1.05, "Cu 3d": 0.11, "Pb 6s": 0.009, "Pb 6p": 0.1}}, "structure": {"cell": {"a": 8.75, "c": 5.93}, "sites": [["Zr", "4d", "1/3", "2/3", 0], ["Zr", "6g", 0.2565, 0, 0.25], ["Cu", "2b", 0, 0, 0], ["Pb", "6g", 0.6126, 0, 0.25]], "relaxed_in": "r²SCAN", "starting_structure": "a calculated one from the Materials Project"}, "ground_state": {"method": "r²SCAN", "program": "our DFT code", "energy_above_hull_meV_per_atom": 0, "magnetic_order": "none"}, "notes_on_the_results": {"notes": ["Within 1.5 eV of the Fermi level the density of states, per eV and atom and averaged over about 0.1 eV, is highest (1.01) at −1.10 eV. It stays above half of that from −2.63 to +0.53 eV, which reaches beyond those 1.5 eV. Within 1.5 eV of the Fermi level it is lowest (0.34) at +0.80 eV."]}, "run_times": {"this_property": ["Our DFT code, r²SCAN single point with density of states (18 atoms, 150 k-points, 891-point k-mesh for the density of states): 41 s on 16 vCPUs (AMD EPYC)."]}}